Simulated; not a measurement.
{"formula": "Ir5InGa4", "space_group": "P4/mmm", "property": "Bader charges", "method": {"name": "r²SCAN, with Bader's analysis of the density", "program": "our DFT code", "known_error": "In our tests on over 100 crystals, our DFT code's and VASP's mean charges of an element differed by 0.01 e in the median, and by about 0.3 e at most, in perchlorates, where our DFT code's match a calculation with all the electrons."}, "notes": ["A Bader charge is not an oxidation state: in a salt it's usually smaller, and in an alloy it also counts how the atoms share the space.", "Our own script averages the atoms' charges, and gives any maximum of the density on a bond between two like atoms of a non-metal or metalloid to those atoms.", "Electrons between the atoms, as in an electride, count as an atom's unless the density has a maximum there.", "The values leave out spin–orbit coupling."], "structure": {"cell": {"a": 2.999, "c": 16.063}, "sites": [["Ir", "1a", 0, 0, 0], ["Ir", "2g", 0, 0, 0.1889], ["Ir", "2g", 0, 0, 0.3789], ["In", "1d", 0.5, 0.5, 0.5], ["Ga", "2h", 0.5, 0.5, 0.096], ["Ga", "2h", 0.5, 0.5, 0.2893]], "relaxed_in": "r²SCAN", "starting_structure": "a calculated one from the Alexandria database"}, "values": {"mean_charges_e": {"Ir": -0.89, "In": 0.84, "Ga": 0.9}, "mean_basin_volumes_Å3": {"Ir": 18.3, "In": 14.4, "Ga": 9.7}}, "ground_state": {"method": "r²SCAN", "program": "our DFT code", "energy_above_hull_meV_per_atom": 7, "magnetic_order": "none"}, "run_times": {"this_property": ["Our DFT code, r²SCAN single point with Bader charges (10 atoms, 576 k-points): 24 s on 4 vCPUs (AMD EPYC)."]}}